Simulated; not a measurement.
{"formula": "Rb2U2VS6", "space_group": "C2/m", "property": "band gap", "method": {"name": "HSE06, without phonons or spin–orbit coupling", "program": "dft", "known_error": "We have no test on such magnets, and in our tests on four magnetic dioxides of actinides HSE06 missed the measured gap by 0.3 eV on average."}, "notes": ["The least direct gap is taken within one spin.", "HSE06's band edges were sought on its k-mesh, at points where the ground state's bands lie at or near their edges, and where its own levels pointed to a narrower gap. So a place that symmetry doesn't fix is usually taken from those bands, and is only rough.", "HSE06 can open a false gap in a magnetic chalcogenide, pnictide or intermetallic compound of V, Cr, Fe, Co or Ni that is really a metal, or make a real gap far too wide: in one of our tests three times the measured one.", "HSE06 with spin–orbit coupling isn't set up here for magnets.", "Spin–orbit coupling, which is left out, splits a partly filled f shell, and may change this gap markedly.", "Coordinates of k are in the reciprocal axes of the conventional cell.", "The remaining notes are on the crystal's structure and ground state.", "A partly filled 5f shell has several states in r²SCAN, and a calculation can end in one that is up to 0.1 eV per atom above the lowest, with another gap and another ranking of the magnetic orders.", "The ground state's moments on uranium are the spins alone, without the orbital moments that spin–orbit coupling brings. The real moments on uranium, and their order, may be quite different, or they may vanish.", "r²SCAN puts the filled 5f levels of uranium too high and the empty ones too low, which can close a gap, and then makes its magnetic order unreliable.", "r²SCAN+rVV10 can give a metal moments that are too large, or that the real one lacks, and can choose the wrong order."], "caution": "Some of these results are doubtful; see the notes after them.", "values": {"band_gap_eV": 1.73, "gap_type": "indirect", "valence_top_at": "zone-boundary point k = (0, 1, 0)", "conduction_bottom_at": "Γ", "least_direct_gap_eV": 1.88, "least_direct_gap_at": "near k = (0, 0.5, 0)", "band_gap_with_spin_orbit_eV": null}, "structure": {"cell": {"a": 6.75, "b": 11.578, "c": 8.1, "beta": 106.22}, "sites": [["Rb", "4g", 0, 0.1679, 0], ["U", "4h", 0, 0.3342, 0.5], ["V", "2c", 0, 0, 0.5], ["S", "4i", 0.254, 0, 0.3162], ["S", "8j", 0.2223, 0.1597, 0.6863]], "relaxed_in": "r²SCAN+rVV10", "starting_structure": "a calculated one from the Alexandria database"}, "ground_state": {"method": "r²SCAN+rVV10", "program": "dft", "energy_above_hull_meV_per_atom": 34, "band_gap_eV": 0.0, "band_gap_with_spin_orbit_eV": 0.0, "magnetic_order": "ferromagnetic", "kind_of_order_is_decided_in_this_method": false}, "notes_on_the_results": {"notes": ["Both edges belong to the majority spin.", "HSE06's state is the lower of two that were found with the d or f orbitals filled differently, by 47 meV per atom.", "The structure was relaxed as a metal's, since r²SCAN+rVV10 leaves it no gap.", "The remaining notes are on the crystal's structure and ground state.", "The magnetic order is undecided, since the lowest states are too close to rank with confidence.", "The ground state's bands, in r²SCAN+rVV10, touch or overlap only slightly, and that functional can close a real gap."]}, "run_times": {"this_property": ["HSE06 single point with band energies, 2 runs (11 atoms, 48 k-points, bands at 8 k-points, spin-polarised): 6.4 to 23 min each on 16 vCPUs (Intel Xeon).", "PBEsol+U single point, 2 runs (11 atoms, 12 k-points, spin-polarised): 22 to 98 s each on 4 vCPUs (Intel Xeon).", "PBEsol+U search for the lowest filling of the orbitals (11 atoms, 12 k-points, spin-polarised, light settings): 1.9 min on 4 vCPUs (Intel Xeon).", "Together these used 8.0 vCPU-hours."]}}